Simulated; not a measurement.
{"formula": "Li2WO3(TeO3)", "space_group": "P2_1/c", "property": "relaxed structure and ground state", "method": {"name": "vdW-DF2", "program": "VASP 6.6.1", "in_general": "The crystal is relaxed with density functional theory in VASP, a plane-wave PAW code, using vdW-DF2, a nonlocal van der Waals functional, with spin. DFT starts from a learned potential's guess (PET-MAD or PET-OMat) where that lies near the starting structure, and from the starting structure too where the guess goes far. A few collinear magnetic orders are tried wherever a moment survives, and the relaxation keeps the starting symmetry unless such an order lowers it. All this is at 0 K, for perfectly ordered crystals, without zero-point energy, spin–orbit coupling or a Hubbard U. VASP gives the energies, forces and stresses, and our own optimiser moves the atoms and the cell, with the stress corrected for the finite cutoff."}, "structure": {"cell": {"a": 5.499, "b": 13.481, "c": 8.648, "beta": 124.98}, "sites": [["Li", "4e", 0.0364, 0.063, 0.2395], ["Li", "4e", 0.2673, 0.141, 0.0235], ["W", "4e", 0.4773, 0.0897, 0.7546], ["Te", "4e", 0.1816, 0.7098, 0.9335], ["O", "4e", 0.1697, 0.0541, 0.7679], ["O", "4e", 0.1897, 0.6896, 0.7069], ["O", "4e", 0.2274, 0.247, 0.692], ["O", "4e", 0.3015, 0.0219, 0.1648], ["O", "4e", 0.309, 0.0897, 0.5052], ["O", "4e", 0.3238, 0.6532, 0.461]], "relaxed_in": "vdW-DF2", "starting_structure": "a measured one from the Crystallography Open Database", "before_relaxation": {"space_group": "P2_1/c", "cell": {"a": 5.395, "b": 12.944, "c": 8.527, "beta": 124.87}, "sites": [["Li", "4e", 0.043, 0.068, 0.2361], ["Li", "4e", 0.265, 0.146, 0.0212], ["W", "4e", 0.4721, 0.0929, 0.7549], ["Te", "4e", 0.1828, 0.7042, 0.9321], ["O", "4e", 0.1566, 0.0557, 0.7604], ["O", "4e", 0.1961, 0.6929, 0.7114], ["O", "4e", 0.2197, 0.2482, 0.6932], ["O", "4e", 0.3086, 0.0201, 0.1636], ["O", "4e", 0.3123, 0.0929, 0.5081], ["O", "4e", 0.331, 0.6574, 0.4691]]}}, "values": {"volume_Å3_per_atom": 13.13, "density_g_per_cm3": 5.33, "formation_energy_eV_per_atom": -2.154, "band_gap_eV": 3.5, "least_direct_gap_eV": 3.53, "magnetic_order": "none"}, "measured": ["Measured at 293 K: a = 5.395 Å, b = 12.944 Å, c = 8.527 Å and β = 124.87° (Nguyen and Halasyamani, Inorganic Chemistry, 2012; COD 4330276). The relaxed volume is 7.5% larger. In the measured cell, the relaxed fractional coordinates put every atom within 0.09 Å of its measured place."], "notes_on_the_results": {"notes": ["Relaxed Li₂WO₃(TeO₃): space group P2_1/c, 40 atoms in the primitive cell, 13.13 Å³ per atom, 5.33 g/cm³", "Neighbours: Li1 has 4 O at 1.92 to 2.11 Å [LiO₄, with angles of 101 to 126°]. Li2 has 5 O at 1.96 to 2.28 Å. W has 6 O (3 at 1.79 to 1.82 and 3 at 2.14 to 2.41 Å) [WO₆ octahedron, uneven bonds, angles 76 to 104°]. Te has 3 O (1 at 1.92, 1 at 1.97 and 1 at 2.00 Å) [TeO₃ trigonal pyramid]. O1 has 1 W at 1.82 Å and 2 Li at 1.92 and 2.28 Å. O2 has 1 Te at 2.00 Å, 1 W at 2.14 Å and 1 Li at 2.23 Å. O3 has 1 Te at 1.92 Å, 1 Li at 2.19 Å and 1 W at 2.41 Å. O4 has 1 W at 1.80 Å and 2 Li at 1.96 and 1.98 Å. O5 has 1 W at 1.79 Å and 1 Li at 1.93 Å. O6 has 1 Te at 1.97 Å, 2 Li at 2.11 and 2.18 Å and 1 W at 2.21 Å. The shortest Li–Li distance is 2.99 Å and Li–W 3.21 Å.", "Formation energy: −2.154 eV per atom, from bcc Li (space group Im-3m), bcc W (space group Im-3m), trigonal Te (space group P3_121) and O₂ molecules.", "Magnetism: no moments survive from a start with parallel spins.", "Band gap (vdW-DF2): 3.50 eV, indirect, from Γ to a point near k = (0.03, 0, −0.35). At their nearest, the two edges' k-points lie 0.29 Å⁻¹ apart. The least direct gap is 3.53 eV, at Γ. Here k is in the reciprocal axes of the conventional cell."]}, "run_times": {"this_calculation": ["The learned potential PET-MAD, first guess at the structure, which DFT may not use (40 atoms): 13 s on 4 vCPUs (Intel Xeon).", "VASP, vdW-DF2 single point, 2 runs (40 atoms): 4.0 min (12 k-points, spin-polarised, light settings) and 7.4 min (48 k-points) on 32 vCPUs (AMD EPYC).", "The learned potential PET-OMat, finite-difference Hessian to precondition DFT's relaxation (40 atoms): 13 s on 4 vCPUs (Intel Xeon).", "VASP, vdW-DF2 relaxation (40 atoms, 12 k-points, 7 steps): 25 min on 32 vCPUs (AMD EPYC).", "VASP, vdW-DF2 single point with band energies (40 atoms, 20 k-points, bands at 126 k-points): 24 min on 32 vCPUs (AMD EPYC).", "Together these used 32 vCPU-hours."]}}